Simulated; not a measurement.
{"formula": "CaLaNpO6", "space_group": "P-31c", "property": "spin–orbit splittings at the band edges", "method": {"name": "r²SCAN with spin–orbit coupling", "program": "dft", "known_error": "In our tests on 11 semiconductors with no atom heavier than tellurium, r²SCAN's split-off energies were typically 5% under the measured ones (in Carrier and Wei, arXiv:cond-mat/0403409), while its gaps are usually too narrow, and its spin splittings have had only one test against measurement (Sakano et al., arXiv:1205.3005)."}, "notes": ["The bands, and so the gap, were made self-consistent with spin–orbit coupling, with no atom moved.", "The crystal has an inversion, which with time reversal keeps every level twofold, so no band's spins are split.", "The remaining notes are on the crystal's structure and ground state.", "Where empty 5f levels set the gap, that in r²SCAN can be far narrower than a hybrid functional's, and we haven't tested it against measurement.", "With spin–orbit coupling a gap in r²SCAN is usually too narrow, so it needn't be nearer the real one than the gap without."], "values": {"r²SCAN_gap_without_the_coupling_eV": 1.34, "r²SCAN_gap_with_the_coupling_eV": 1.06, "valence_top_at": "Γ", "conduction_bottom_at": "Γ", "valence_spin_splitting_meV": 0, "valence_spin_splitting_coefficient_α_eV_Å": 0, "conduction_spin_splitting_meV": 0, "conduction_spin_splitting_coefficient_α_eV_Å": 0}, "structure": {"cell": {"a": 5.78, "c": 9.768}, "sites": [["Ca", "2c", "1/3", "2/3", 0.25], ["La", "2b", 0, 0, 0], ["Np", "2d", "2/3", "1/3", 0.25], ["O", "12i", 0.0403, 0.3744, 0.638]], "relaxed_in": "r²SCAN", "starting_structure": "a calculated one from the Alexandria database"}, "ground_state": {"method": "r²SCAN", "program": "dft", "energy_above_hull_meV_per_atom": 74, "magnetic_order": "none"}, "notes_on_the_results": {"notes": ["Without the coupling, neither edge is a threefold level that lies clear of the other bands, so no split-off energy is given."]}, "run_times": {"this_property": ["r²SCAN+SOC single point with band energies (18 atoms, 48 k-points, with a search for the band edges over many further k-points): 90 s on 16 vCPUs (Intel Xeon)."]}}